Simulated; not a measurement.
{"formula": "PrZn3", "space_group": "Pnma", "property": "electric field gradients and quadrupole couplings", "method": {"name": "r²SCAN", "program": "our DFT code", "known_error": "In our tests on 74 crystals, 83 quadrupole couplings of various elements lay typically 10% from the measured ones, and within 25% four times in five, though small ones can be far off."}, "notes": ["The gradients are for atoms at rest. Vzz is the tensor's principal value of largest size. A coupling is the size of eQVzz/h, for the isotope's tabulated quadrupole moment Q (Stone, IAEA, INDC(NDS)-0833, 2021). A site's number counts its element's sites in the structure's order.", "In our tests on five metals of lanthanides with 4f in the core, each relaxed in both codes, our DFT code's and VASP's gradients at atoms other than the lanthanide and Pt differed by up to a quarter, and small ones and their asymmetries by more.", "Any hyperfine field from the 4f moments of Pr is left out.", "The remaining notes are on the crystal's structure and ground state.", "Pr is calculated as trivalent, with its 4f electrons held in the core, so their moment and levels are left out. Its PAW file is pslibrary's, regenerated with an added f projector that was set by agreement with VASP."], "structure": {"cell": {"a": 6.709, "b": 4.534, "c": 10.319}, "sites": [["Pr", "4c", 0.2216, 0.25, 0.1508], ["Zn", "4c", 0.0918, 0.25, 0.8517], ["Zn", "4c", 0.2663, 0.25, 0.4501], ["Zn", "4c", 0.4645, 0.25, 0.8875]], "relaxed_in": "r²SCAN", "starting_structure": "a calculated one from the Materials Project"}, "values": {"sites": {"Pr": {"Vzz_1e21_V_per_m2": null}, "Zn1": {"Vzz_1e21_V_per_m2": 3.91, "asymmetry": 0.14, "Vzz_axis": "at 47° to its shortest bond (to Zn)", "isotope": "67Zn", "quadrupole_coupling_size_MHz": 11.5, "highest_NQR_line_MHz": 3.45}, "Zn2": {"Vzz_1e21_V_per_m2": 4.05, "asymmetry": 0.36, "Vzz_axis": "at 78° to its shortest bond (to Zn)", "isotope": "67Zn", "quadrupole_coupling_size_MHz": 11.9, "highest_NQR_line_MHz": 3.49}, "Zn3": {"Vzz_1e21_V_per_m2": 3.52, "asymmetry": 0.61, "Vzz_axis": "along b", "isotope": "67Zn", "quadrupole_coupling_size_MHz": 10.4, "highest_NQR_line_MHz": 2.93}}}, "ground_state": {"method": "r²SCAN", "program": "our DFT code", "energy_above_hull_meV_per_atom": 15, "magnetic_order_without_4f_moments": "none"}, "notes_on_the_results": {"notes": ["In 10²¹ V/m², Vzz comes out as +5.78 (asymmetry 0.53) at Pr. That isn't given as a value, since the 4f electrons are frozen as a round shell, which leaves out their own gradient."]}, "run_times": {"this_property": ["Our DFT code, r²SCAN single point with electric field gradients, 2 runs (16 atoms): 18 s (288 k-points) and 27 s (616 k-points) on 16 vCPUs (AMD EPYC)."]}}